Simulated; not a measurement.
{"formula": "Cd2SnSiAs4", "space_group": "I-42m", "property": "band gap", "method": {"name": "HSE06, without phonons or spin–orbit coupling, but for the values that name the coupling", "program": "dft"}, "notes": ["The change that spin–orbit coupling makes to the gap is from HSE06 made self-consistent with it.", "In our tests on 16 gaps under 4 eV, HSE06 with the coupling was 0.2 eV narrower than measured on average, and it can be 1 eV narrower in an ionic crystal."], "caution": "Some of these results are doubtful; see the notes after them.", "values": {"band_gap_eV": 0.15, "gap_type": "direct", "valence_top_at": "Γ", "conduction_bottom_at": "Γ", "least_direct_gap_eV": 0.15, "band_gap_with_spin_orbit_eV": 0.0}, "structure": {"cell": {"a": 5.803, "c": 12.229}, "sites": [["Cd", "4d", 0, 0.5, 0.25], ["Sn", "2a", 0, 0, 0], ["Si", "2b", 0, 0, 0.5], ["As", "8i", 0.2289, 0.2289, 0.3814]], "relaxed_in": "r²SCAN+rVV10", "starting_structure": "a calculated one from the Alexandria database"}, "ground_state": {"method": "r²SCAN+rVV10", "program": "dft", "energy_above_hull_meV_per_atom": 48, "band_gap_eV": 0.0, "band_gap_with_spin_orbit_eV": 0.0, "magnetic_order": "none"}, "notes_on_the_results": {"notes": ["With the coupling, any gap is under 0.05 eV.", "The remaining notes are on the crystal's structure and ground state.", "Another structure of this formula, one from OQMD in space group I-4, lies 46 meV per atom below the crystal.", "The ground state's bands, in r²SCAN+rVV10, touch or overlap only slightly, and that functional can close a real gap."], "on_the_method": {"known_error": "In our tests on 27 semiconductors to which it gave under 1 eV, HSE06 missed the measured gap by 0.2 eV on average."}}, "run_times": {"this_property": ["HSE06 single point with band energies, 4 runs (8 atoms, 75 k-points, bands at 3 k-points): 29 to 37 s each on 16 vCPUs (AMD EPYC), summing to 2.2 min.", "HSE06+SOC single point with band energies (8 atoms, 75 k-points, bands at 2 k-points): 2.6 min on 32 vCPUs (AMD EPYC).", "Together these used 1.9 vCPU-hours."]}}